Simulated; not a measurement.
{"property": "XPS core-level shifts at a defect", "host": "SiGe, ordered as zinc blende (the real alloy is random)", "formula": "SiGe", "space_group": "F-43m", "defect": "Pd on a site of Si", "symbol": "Pd_Si(+2)", "charge": 2, "series": ["Core-level shifts of the host's atoms around a guest on a site of Si in SiGe, ordered as zinc blende (the real alloy is random)"], "method": "Every value is calculated by DFT, and not measured, in the plane-wave PAW program VASP 6.6.1. The cell has 216 sites, on a lattice from r²SCAN in our DFT code, with one mean-value k-point, a cutoff of 410 eV, a finer grid for the density than usual and the PAW files Ge_GW, Pd and Si_GW. The Ge that gets a hole has Ge_d_GW instead, whose d shell is in the valence, both with the hole and without, but not in the relaxation or the table of atoms. The start is the lowest state of this charge in an earlier search of many sites, shapes and spins, in r²SCAN and HSE06. Its relaxation is in the meta-GGA r²SCAN, as a closed shell. That state's bonds, charges and core levels are used to choose at most three atoms, within 5.5 Å of the defect. On that structure, r²SCAN, the screened hybrid HSE06 and the GGA PBEsol give each one's binding energy as the difference of two total energies (ΔSCF), without and with a whole core hole. Its electron leaves the cell, the valence electrons relax, and the atoms and the other core electrons are held. The hole has no spin, and there is no spin–orbit coupling. Such an energy holds a constant of the PAW file, so only its shift is given, from a reference in the same supercell. Our own code aligns each cell with the perfect one by its far atoms' core levels, and takes out the potential of a charged defect's images, as Kumagai and Oba's point charges (Phys. Rev. B 89, 195205) in the crystal's calculated static permittivity. Bader charges are from critic2, with the smooth valence density summed in the whole density's basins, so they can differ from all-electron ones. The warm-ups start from neutral atoms' density, which in a charged cell draws a harmless warning from VASP's mixer (BRMIX).", "definitions": "A positive shift is to a higher binding energy. It's that between two peaks of one sample, with one Fermi level, in the limit of few defects. A defect that moves the Fermi level also moves all the peaks together, which isn't counted. A charged defect's own potential is counted, with no screening by free carriers or by a nearby defect of the other sign. The initial-state part is from the Kohn–Sham core level in the ground state, and the screening part is the rest, which is negative where the electrons screen the hole better than at the reference. The final state is the one that an SCF with a closed shell reached, and there are no satellites, widths or intensities. Few atoms lie beside a dilute defect, so a shift doesn't show that its peak could be seen. A small v is a vacancy.", "lab_check": "This method missed its lab check, whose mark was a mean miss of 25%. On 36 shifts of a host's atom with one or two known bonds changed, r²SCAN's mean miss was 0.63 eV, or 56% of the measured shifts' mean size (59% in HSE06 and 52% in PBEsol). Of the 34 that were measured at 0.3 eV or more, it gave 33 the right sign and 1 almost no shift, but it gave the smaller shift of Si–H in silicon the wrong sign. All are lines of O, C, Si, Ge or As, so no metal's line was checked, and none was measured at a lone defect in a bulk crystal. They are of the same bond at a surface, at an interface or in a film, where its strain, screening and charge differ. Our shift was too large in 13 of the 14 where our defect was charged (mostly O–H), and too small in 15 of the 22 where it was neutral. On 6 shifts between two forms of a guest, mostly in heavily doped or implanted samples, r²SCAN's mean miss was 2.55 eV (89%), with every sign right. Most of that miss is from two shifts in SiO₂ between forms of opposite charge, which it made about 2.5 times too large.", "known_error": "In our tests in r²SCAN, a cell about twice as large moved 35 shifts at 16 charged defects by a mean 0.02 eV (1.5% of their mean size) and at most 0.08, and 12 shifts at 6 neutral ones by a mean 0.04 eV (6%) and at most 0.15, at a deep defect in silicon. A cutoff of 600 eV with harder PAW files for the light elements moved 20 shifts by a mean 0.01 eV (0.7%). Like atoms' core levels in the perfect cells differ by up to 0.04 eV, and mostly by under 0.01, so a shift of under 0.1 eV means little. Searching 47 defects again, with three times the random moves, found a state that was over 0.1 eV lower at 5 of their 154 stable charges (3%), all in oxides.", "notes": ["Of the reference Pd_Si(-2): In the search for starts, another spin was too close to this closed shell to tell which is lower.", "With one k-point, atoms that should be alike beside a deep defect in silicon can differ in their places and shifts, and the most shifted of them is the one given. This host's narrow gap probably gives it the same error.", "In our tests on a few gas molecules, the frozen core of this PAW file for Si made Si 2p shifts about 10% larger than all-electron ΔSCF's in PySCF with bonds to F or Cl, and about 20% with bonds to O."], "lines": [{"line": "Pd 3d", "atom": "Pd1", "which": "the defect's own Pd", "neighbours_in_r²SCAN": "4 Ge at 2.44 to 2.45 Å", "against": "the line of Pd_Si(-2) in the same crystal", "no_value": {"r²SCAN": "With the core hole, the far atoms feel about half of the usual charge or less, by a rough test of ours. So unless a filled defect level is only polarised, the valence band may have given the defect much of an electron, leaving a hole spread over the cell, whose energy this cell can't give."}}, {"line": "Ge 2p", "atom": "Ge2", "which": "the Ge whose bonds the defect changes most, or one of several such, which is on or near a site of its own, 2.4 Å from the nearest part of the defect", "neighbours_in_r²SCAN": "3 Si at 2.41 to 2.42 Å and 1 Pd at 2.44 Å", "against": "the line of Ge in the perfect crystal", "no_value": {"r²SCAN": "With the core hole, a level was partly filled."}}, {"line": "Si 2p", "atom": "Si15", "which": "of the Si at and around the defect, the one with the largest initial-state shift, which is on or near a site of its own, 3.9 Å from the nearest part of the defect", "neighbours_in_r²SCAN": "4 Ge at 2.39 to 2.42 Å", "against": "the line of Si in the perfect crystal", "note": "With the hole the lowest empty level lies only 0.20 eV in r²SCAN and 0.11 eV in PBEsol above the highest filled one, at this k-point. So some charge may have fallen towards that hole, or another final state may lie close by, and this shift is less sure.", "shift_eV": {"r²SCAN": 0.4, "HSE06": 0.44, "PBEsol": 0.37}, "agreement_between_methods": "The three methods agree on the sign. They span 0.07 eV, or 17% of their mean size.", "parts_in_r²SCAN_eV": {"initial_state": 0.45, "screening": -0.05}, "alignment_and_images_included_in_r²SCAN_eV": 0.31, "reference_sites_in_r²SCAN": [{"neighbours": "4 Ge at 2.40 Å", "Bader_charge_e": 0.35}]}], "structure_in_r²SCAN": {"shape": "One Pd lies on a 4-fold site of Si, with 4 Ge at 2.44 to 2.45 Å.", "largest_force_eV_per_Å": 0.02, "triplet_above_the_closed_shell_at_this_structure_and_k_point_eV": 0.35, "references": {"Pd_Si(-2)": "One Pd lies on a 4-fold site of Si, with 4 Ge at 2.37 to 2.39 Å."}, "primitive_cell_Å": ["2.7734 -2.7734 0.0000", "-2.7734 0.0000 -2.7734", "2.7734 2.7734 0.0000"], "supercell_matrix": [[3, 6, 3], [3, 0, 3], [3, 0, -3]], "nearest_image_Å": 16.6}, "run_times": ["r²SCAN relaxation in VASP, with core levels and a triplet's single point, 2 runs (216 atoms): 1,334 to 1,884 s each on 16 vCPUs (AMD EPYC).", "r²SCAN relaxation of the perfect cell in VASP, with core levels (216 atoms): 697 s on 16 vCPUs (AMD EPYC).", "r²SCAN single point in VASP, and its Bader charges in critic2, 3 runs (216 atoms): 859 to 885 s each on 16 vCPUs (AMD EPYC).", "r²SCAN single points without a core hole and with each, in VASP, from a semilocal warm-up, 5 runs (216 atoms): 925 to 1,617 s each on 16 vCPUs (AMD EPYC, Intel Xeon).", "HSE06 single point without a core hole, in VASP, from a semilocal warm-up, 2 runs (216 atoms): 1,866 to 2,081 s each on 16 vCPUs (Intel Xeon).", "HSE06 single point with a core hole, in VASP, from a semilocal warm-up, 2 runs (216 atoms): 1,674 to 1,895 s each on 16 vCPUs (AMD EPYC, Intel Xeon).", "PBEsol single points without a core hole and with each, in VASP, from a semilocal warm-up, 2 runs (216 atoms): 484 to 514 s each on 16 vCPUs (AMD EPYC, Intel Xeon).", "PBEsol single point without a core hole, in VASP, from a semilocal warm-up (216 atoms): 227 s on 16 vCPUs (Intel Xeon)."]}